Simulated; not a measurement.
{"material": "amorphous C₅₁H₄₉ at 2.213 g/cm³", "nominal_atomic_percent": {"C": 51.0, "H": 49.0}, "how_its_cells_were_made": "Learned potentials (NEPs) cooled 6 melts of about 151 atoms (starting temperature 4000 K) at 8.8 K/ps, at the stated density. Of several coolings of each, the amorphous one of lowest energy was annealed by the learned potential PET-MAD. The amorphous ones were 6 from NEP89. VASP, in r²SCAN+rVV10 without spin, then relaxed each glass's atoms at 0 K. Springs hindered gas molecules from forming while it was hot. The density is an input. So fast a quench leaves far more dangling bonds than a real film has, and the composition may really crystallise or unmix.", "cell": "Number 6 of 6. One cell's values scatter about the glass's.", "atoms_in_the_cell": {"C": 77, "H": 74}, "structure": {"method": "A learned potential's quench, last relaxed in r²SCAN+rVV10 by our DFT code.", "cubic_cell_side_angstrom": 9.085, "positions_angstrom": {"C": [[3.27, 4.25, 6.98], [4.62, 5.15, 2.69], [6.89, 1.13, 4.24], [3.8, 6.15, 8.34], [5.59, 4.84, 5.03], [4.02, 5.35, 0.33], [1.87, 5.92, 5.3], [5.45, 2.93, 3.43], [8.39, 5.25, 8.48], [1.77, 4.53, 5.15], [2.64, 1.72, 3.9], [3.79, 8.06, 4.07], [0.71, 1.31, 8.51], [1.46, 4.94, 1.01], [4.8, 2.39, 7.4], [3.26, 5.63, 7.17], [2.14, 1.7, 8.5], [0.47, 8.88, 8.51], [0.26, 7.01, 1.13], [7.74, 6.52, 7.82], [3.48, 8.33, 2.63], [0.14, 4.42, 7.57], [6.48, 0.02, 5.15], [2.29, 5.89, 1.87], [7.79, 1.99, 0.42], [4.52, 5.51, 4.14], [6.32, 8.51, 8.56], [8.28, 7.41, 3.45], [6.76, 5.64, 5.61], [6.55, 6.79, 0.97], [8.59, 6.52, 2.3], [6.4, 0.59, 7.6], [2.56, 6.49, 6.33], [4.7, 6.95, 4.42], [2.64, 1.73, 0.84], [1.12, 9.05, 3.16], [4.07, 1.85, 1.01], [4.87, 0.97, 0.25], [3.82, 5.94, 1.68], [8.84, 8.74, 3.61], [7.3, 3.08, 7.05], [5.76, 1.64, 3.41], [1.02, 4.09, 3.96], [8.86, 3.25, 3.88], [6.25, 3.65, 4.41], [2.0, 8.28, 2.49], [7.38, 7.51, 8.94], [8.65, 8.15, 0.43], [7.73, 3.9, 4.28], [5.64, 7.83, 1.63], [5.86, 9.06, 0.79], [2.59, 7.92, 6.71], [5.6, 0.39, 6.32], [4.7, 3.14, 1.21], [0.2, 8.53, 7.07], [7.09, 2.86, 8.54], [6.51, 6.17, 6.99], [4.15, 3.51, 7.83], [7.24, 4.33, 0.02], [5.78, 1.82, 8.28], [4.59, 1.54, 6.22], [2.45, 3.7, 6.01], [8.74, 7.16, 6.86], [7.31, 5.89, 1.92], [1.66, 7.24, 1.55], [4.45, 3.67, 2.58], [0.13, 2.03, 0.58], [1.28, 1.33, 3.56], [0.48, 5.83, 0.23], [4.19, 7.44, 1.65], [1.44, 8.73, 6.23], [8.47, 3.81, 6.49], [8.07, 0.89, 3.33], [7.43, 4.45, 1.48], [4.3, 4.01, 0.08], [8.01, 4.81, 5.4], [0.04, 1.92, 3.55]], "H": [[0.03, 3.09, 6.01], [2.29, 2.64, 5.99], [5.96, 8.08, 2.63], [8.31, 7.18, 5.87], [3.85, 0.23, 2.36], [5.28, 0.92, 2.78], [2.96, 1.02, 4.65], [6.3, 4.79, 8.84], [1.34, 6.56, 4.6], [6.92, 6.49, 4.98], [2.15, 5.69, 2.93], [1.26, 8.45, 5.21], [0.95, 4.24, 1.66], [0.58, 3.64, 8.15], [6.23, 2.99, 5.26], [8.58, 6.84, 4.31], [5.98, 8.39, 4.56], [2.18, 7.52, 0.63], [4.21, 0.38, 8.68], [1.45, 8.49, 8.74], [7.22, 7.51, 3.53], [7.43, 0.79, 7.37], [6.82, 5.86, 2.88], [3.59, 5.13, 4.49], [2.19, 2.69, 8.09], [7.19, 2.17, 6.49], [7.28, 2.19, 1.36], [0.49, 6.5, 6.78], [8.84, 5.45, 5.22], [0.97, 4.99, 7.2], [2.06, 4.35, 0.33], [5.47, 7.92, 8.25], [7.26, 1.89, 4.9], [2.62, 7.98, 7.79], [4.23, 8.95, 4.49], [7.74, 0.9, 2.3], [7.34, 8.61, 5.56], [3.42, 3.46, 2.85], [7.61, 0.98, 0.16], [0.1, 5.72, 2.68], [5.75, 2.96, 1.16], [5.61, 5.32, 2.37], [0.41, 1.5, 1.48], [1.67, 0.71, 6.2], [6.61, 0.51, 1.31], [5.86, 6.19, 0.41], [5.03, 4.46, 5.87], [1.11, 6.25, 8.53], [3.92, 7.2, 8.4], [8.37, 8.84, 1.22], [4.63, 2.08, 5.29], [3.58, 1.14, 6.24], [1.72, 3.67, 3.24], [2.16, 2.52, 1.4], [2.31, 0.78, 1.27], [3.3, 1.58, 3.06], [0.72, 5.02, 3.53], [8.39, 4.07, 1.76], [5.02, 8.58, 6.51], [3.82, 7.81, 0.71], [5.94, 7.08, 6.85], [0.25, 1.71, 7.59], [2.85, 7.93, 4.57], [5.66, 7.12, 3.96], [3.52, 8.36, 6.4], [6.43, 3.68, 6.85], [0.52, 3.02, 0.66], [4.86, 7.03, 5.49], [8.59, 0.17, 6.67], [2.81, 2.7, 4.28], [6.75, 3.86, 2.06], [5.83, 5.51, 7.52], [2.75, 1.06, 7.87], [8.94, 8.85, 4.69]]}}, "density": {"method": "It's an input.", "g_per_cm3": 2.21}, "pressure": {"method": "The static pressure at that density, in r²SCAN+rVV10 by our DFT code.", "known_error": "It was within 1.5 GPa of VASP's in 19 films. It depends on the quench, and isn't a prediction of a deposited film's stress.", "caution": "Some of these results are doubtful; see the notes after them.", "gpa": 26.6, "notes_on_the_results": {"caution": ["At this density the quenched network is strongly compressed, so the values below aren't those of a film that is free of stress."]}}, "thermal_conductivity": {"method": "Calculated by the harmonic theory of Allen and Feldman, in r²SCAN+rVV10 without spin, by our plane-wave PAW DFT code. That relaxed the cell's atoms again at its volume, to 0.003 eV/Å, and found its force constants by perturbation theory, at 500 eV and the k-point (¼, ¼, ¼). They were interpolated to 4×4×4 wavevectors, with the long-ranged forces of the Born charges. A mode's diffusivity sums its couplings to the others by the heat flux, and we gave that sum's delta function a Gaussian's standard deviation of 2.7 meV, which is four spacings of the lower half of the modes. The modes have Bose–Einstein statistics, and the structure is frozen at every temperature. Anharmonicity, the long free paths of sound waves, any electrons' heat and a film's interfaces are left out.", "known_error": "It failed its check, and can read far too low. For 17 films of silicon nitride, silicon and carbon at room temperature, it gave a median 0.7 of the measured value, and 0.4 to 1.0 for eight in ten. It told them apart no better than one constant does. Hydrogenated silicon came out at a third of the measured value, and a bulk diamond-like carbon at under a tenth. Three carbon films read 0.8 to 1.5 at room temperature, and 0.4 to 0.9 at 100 K.", "cautions": ["Some of these results are doubtful; see the notes after them."], "at_300_k_w_per_m_k": 1.31, "along_x_y_and_z_at_300_k_w_per_m_k": [1.33, 1.42, 1.18], "by_temperature_w_per_m_k": {"100 K": 0.399, "150 K": 0.679, "200 K": 0.924, "250 K": 1.13, "300 K": 1.31, "400 K": 1.59, "500 K": 1.79, "600 K": 1.94}, "notes_on_the_results": {"cautions": ["In this cell, halving or doubling the Gaussian changes the value at 100 K by 25%."]}}, "dielectric_response": {"method": "Perturbation theory in r²SCAN+rVV10 by our DFT code, on a shifted 2×2×2 mesh, with the ions' part from the harmonic modes at Γ. One soft mode can dominate that part in a cell.", "known_error": "These weren't checked against measurements, and defect levels in a quenched cell's gap can inflate them. In 16 cells the electronic constant was a median 7% above that of a method in VASP, and the static one 11%.", "electronic_dielectric_constant": 5.34, "static_dielectric_constant": 5.65, "mean_born_charges_e": {"C": -0.04, "H": 0.04}}, "run_times": ["r²SCAN+rVV10 relaxation, perturbation theory with a field and Allen–Feldman sums in our DFT code (151 atoms): 643 s on 16 vCPUs (AMD EPYC)."]}